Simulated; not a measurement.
{"formula": "CsPHSe3", "space_group": "C2/m", "property": "orbital make-up of the electronic states", "method": {"name": "r²SCAN+rVV10, with Löwdin's projections of the states", "program": "our DFT code", "known_error": "In our tests on 61 crystals, our DFT code and VASP agreed within 0.05 eV on a centre and 1 point on a share nine times in ten, but another choice of orbitals often changes a share by 10 to 60% of itself, and typically moves a centre by 0.1 eV, or by 0.3 for an early metal's d and 0.7 for a metal's p."}, "notes": ["Our DFT code projects the states on free atoms' orbitals, made orthogonal by Löwdin's method, and our own script averages over energy, so counts and shares are approximate.", "A shell's centre is the mean energy of the middle 80% of its filled states, over all its element's atoms, and its marks are the means around their 10% and 90% points. Its count includes its share of the bonds, so a formally empty shell has one too.", "Energies are from the valence-band top, and states are counted down to −12 eV, or −17 for Cs 5p, P 3p and Se 4p. A shell may have gaps between its marks, so its centre is a mean and needn't be a level. Weight in a distant band can pull a mark far out, and the centre too.", "The shares of the highest filled and the lowest empty state are means over any states that are degenerate with them. Those within 0.3 eV can differ, since a flatter band nearby can outweigh that state.", "The rest of the states lies in shells that aren't named, such as most elements' outer s, or in no orbital, as between the atoms. Most metals' empty p shells aren't projected on, so their neighbours' counts and shares take in part of that weight.", "The empty d shell of Cs isn't projected on, so the other atoms' shares take in part of that weight.", "These states are calculated without spin–orbit coupling, which would split Cs 5p and Se 4p.", "The remaining notes are on the crystal's structure and ground state.", "The gap in r²SCAN+rVV10 is typically 20 to 30% too narrow, by our tests."], "structure": {"cell": {"a": 13.003, "b": 7.499, "c": 6.767, "beta": 98.21}, "sites": [["Cs", "4i", 0.1867, 0, 0.7156], ["P", "4i", 0.4811, 0, 0.331], ["H", "4g", 0, 0.2643, 0], ["Se", "4i", 0.3162, 0, 0.2463], ["Se", "8j", 0.0613, 0.2558, 0.2502]], "relaxed_in": "r²SCAN+rVV10", "starting_structure": "a calculated one from the Alexandria database"}, "values": {"filled_shells": {"Cs 5p": {"electrons_per_atom": 6.0, "centre_eV": -7.74, "lower_mark_eV": -7.8, "upper_mark_eV": -7.5}, "P 3p": {"electrons_per_atom": 3.0, "centre_eV": null, "lower_mark_eV": null, "upper_mark_eV": -3.3}, "H 1s": {"electrons_per_atom": 0.7, "centre_eV": -5.37, "lower_mark_eV": -7.8, "upper_mark_eV": -4.0}, "Se 4p": {"electrons_per_atom": 4.5, "centre_eV": -2.17, "lower_mark_eV": -6.0, "upper_mark_eV": -0.6}}, "shares_within_0.3_eV_of_the_valence_band_top_percent": {"Se 4p": 98, "the rest": 1}, "shares_within_0.3_eV_of_the_conduction_band_bottom_percent": {"Se 4p": 54, "P 3p": 8, "H 1s": 1, "the rest": 37}, "shares_of_the_highest_filled_state_percent": {"Se 4p": 99, "the rest": 1}, "shares_of_the_lowest_empty_state_percent": {"Se 4p": 49, "P 3p": 16, "H 1s": 3, "the rest": 32}}, "ground_state": {"method": "r²SCAN+rVV10", "program": "our DFT code", "energy_above_hull_meV_per_atom": 0, "magnetic_order": "none"}, "notes_on_the_results": {"notes": ["Part of P 3p lies far down, among the s bands, which pull its lower mark down to −13.1 eV, and can pull its centre too, which comes out at −6.40 eV, so neither is given as a value.", "The highest energy at which Cs 5p holds most of the states is −7.57 eV, and the next band begins 1.45 eV above that."]}, "run_times": {"this_property": ["Our DFT code, r²SCAN+rVV10 single point with density of states (12 atoms, 4×4×4 k-mesh, 9×9×9 k-mesh for the density of states): 19 s on 16 vCPUs (AMD EPYC)."]}}